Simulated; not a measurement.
{"material": "Te in Cu", "family": "solutes and stacking faults in copper", "design": {"metal": "Cu", "solute": "Te"}, "subject": "A solute's effect on the intrinsic stacking fault of an fcc metal", "method": "The DFT code: r²SCAN with PAW at 420 eV and Gaussian smearing of 0.2 eV, extrapolated to none. Periodic stacks of six close-packed layers of four atoms, with and without an intrinsic fault, have their atoms relaxed in a fixed cell, on a mesh of 15×15×5 k-points, or 17×17×6 in Cu. A solute's volume comes from the stress in a cube of 108 atoms, which the learned potential PET-OMat relaxes first. It has 6×6×6 k-points, or 3×3×3 where a solute off centre leaves too little symmetry, which moved three solutes' volumes by 0.3 to 0.8 Å³. Solutes from Ti to Co, Nb to Ru and Ta to Os are given a starting spin. If PET-OMat finds that a rattle lowers any stack with the solute, all four start from its rattled minima. Those stacks, and the ones with spin in Ag or Au, have 11×11×4 k-points, or 13×13×5 in Cu. Those with Fe or Co have 9×9×3, which moved their unrelaxed slopes by under 0.2 mJ/m². They are also relaxed from four random fillings of that atom's d shell, and the lowest state counts.", "check_against_measurements": {"summary": "Six pure metals' faults were compared with the medians of electron microscopy's values (among them Cockayne 1971, Stobbs 1971, Jenkins 1972, Carter 1977, Mills 1989 and Balk 2001), and the ratio between two of them was about 30% off. Five solutes' slopes were 1.6 mJ/m² off for each at.%, against 2.7 for predicting no change: Sn in Ag (Ruff 1967), and in Cu, where ours were all steeper, Al (Carter 1977 and others), Mn (Phil. Mag. A 56, 161, 1987), Zn (Howie 1961) and Ge (J. Phys. Soc. Japan 18 Suppl. II, 118, 1963), the last two being single alloys of 8 to 10 at.% that we set against other studies' pure Cu. A sixth, Mg in Al (Kritzinger 1967), whose measured change is within its own error, was missed by 36. Those slopes took the pure metal as the zero. After tests in thicker stacks the third layer replaced it, and the same five are then 0.95 mJ/m² off, which is no fresh test. Differences between solutes were tested only within Cu, while nothing checks a solute in Au or the added volume.", "properties": {"slope of the stacking-fault energy": {"bar": "missed, with an error of 1.6 mJ/m² on five solutes in Cu and Ag, which is just at the bar and beats the 2.7 of predicting no change, though counting an imprecise measurement in Al would make both about 15, and the slope's zero has since been changed", "least_change_taken_as_resolved": "2.4 mJ/m² per at.%"}}}, "limits": "All is at 0 K. The solute takes the place of a metal atom and lies at random, so it doesn't gather at the fault, and whether it would dissolve or precipitate isn't tested. Each solute has six images of itself two bond lengths away in its layer, with their spins parallel. The third layer is the slope's zero, which leaves out whatever the solute does from afar, as by swelling the lattice. For six solutes in Cu, five of them picked since their third layer lay far from the pure metal's value, stacks of twelve layers gave slopes within 1.0 mJ/m² of these with their own farthest layer as the zero, and within 2.6 with the pure metal as the zero. All four slopes that were checked in Cu were 0.4 to 1.2 mJ/m² too negative, so the sign of a slope smaller than that is unsure. Lower states are sought only in the stacks with Fe or Co, from four other starts, which may miss one. Any other cell with spin starts from one state.", "values": [{"property": "volume that one dissolved atom adds", "value": 13.357, "unit": "Å³"}, {"property": "stacking-fault energy of the pure metal", "value": 51.074, "unit": "mJ/m²"}, {"property": "slope of the stacking-fault energy", "value": -9.82, "unit": "mJ/m² per at.%"}], "report": "Cu is fcc here, with a = 3.577 Å and a bulk modulus of 163 GPa.\nIn the grain, Te (in place of one Cu, 12 neighbours at 2.63 Å and the next at 3.61) changes the volume by +13.36 Å³, or +117% of one Cu atom's. The learned potential PET-OMat relaxed that cell, and r²SCAN's forces on it were too small to ask for a further step.\nAt 0 K, the intrinsic stacking fault of pure Cu costs 51.1 mJ/m². With Te as a quarter of the first, second or third layer from the fault, it costs -27.7, 20.9 or 58.0. In so thin a stack the solute's images can shift all three alike, so the third is taken as the zero. A random solution has the first two's differences from it on both sides of the fault, so each at.% changes the fault's energy by -9.82 mJ/m².", "cells": [{"cell": "clean grain", "dft_version": "0.2.0", "k_mesh": [6, 6, 6], "energy_eV": -716173.368090774, "stress_GPa": [[-0.0239, 0.0, -0.0], [0.0, -0.0239, -0.0], [-0.0, -0.0, -0.0239]], "total_site_moment_bohr_magnetons": 0.0, "start_made_by": "the ideal lattice", "start_angstrom": {"symbols": ["Cu", "Cu", "Cu", "Cu", "Cu", "Cu", "Cu", "Cu", "Cu", "Cu", "Cu", "Cu", "Cu", "Cu", "Cu", "Cu", "Cu", "Cu", "Cu", "Cu", "Cu", "Cu", "Cu", "Cu", "Cu", "Cu", "Cu", "Cu", "Cu", "Cu", "Cu", "Cu", "Cu", "Cu", "Cu", "Cu", "Cu", "Cu", "Cu", "Cu", "Cu", "Cu", "Cu", "Cu", "Cu", "Cu", "Cu", "Cu", "Cu", "Cu", "Cu", "Cu", "Cu", "Cu", "Cu", "Cu", "Cu", "Cu", "Cu", "Cu", "Cu", "Cu", "Cu", "Cu", "Cu", "Cu", "Cu", "Cu", "Cu", "Cu", "Cu", "Cu", "Cu", "Cu", "Cu", "Cu", "Cu", "Cu", "Cu", "Cu", "Cu", "Cu", "Cu", "Cu", "Cu", "Cu", "Cu", "Cu", "Cu", "Cu", "Cu", "Cu", "Cu", "Cu", "Cu", "Cu", "Cu", "Cu", "Cu", "Cu", "Cu", "Cu", "Cu", "Cu", "Cu", "Cu", "Cu", "Cu"], "cell": [[10.7304, 0.0, 0.0], [0.0, 10.7304, 0.0], [0.0, 0.0, 10.7304]], "positions": [[0.0, 0.0, 0.0], [0.0, 1.7884, 1.7884], [1.7884, 0.0, 1.7884], [1.7884, 1.7884, 0.0], [0.0, 0.0, 3.5768], [0.0, 1.7884, 5.3652], [1.7884, 0.0, 5.3652], [1.7884, 1.7884, 3.5768], [0.0, 0.0, 7.1536], [0.0, 1.7884, 8.942], [1.7884, 0.0, 8.942], [1.7884, 1.7884, 7.1536], [0.0, 3.5768, 0.0], [0.0, 5.3652, 1.7884], [1.7884, 3.5768, 1.7884], [1.7884, 5.3652, 0.0], [0.0, 3.5768, 3.5768], [0.0, 5.3652, 5.3652], [1.7884, 3.5768, 5.3652], [1.7884, 5.3652, 3.5768], [0.0, 3.5768, 7.1536], [0.0, 5.3652, 8.942], [1.7884, 3.5768, 8.942], [1.7884, 5.3652, 7.1536], [0.0, 7.1536, 0.0], [0.0, 8.942, 1.7884], [1.7884, 7.1536, 1.7884], [1.7884, 8.942, 0.0], [0.0, 7.1536, 3.5768], [0.0, 8.942, 5.3652], [1.7884, 7.1536, 5.3652], [1.7884, 8.942, 3.5768], [0.0, 7.1536, 7.1536], [0.0, 8.942, 8.942], [1.7884, 7.1536, 8.942], [1.7884, 8.942, 7.1536], [3.5768, 0.0, 0.0], [3.5768, 1.7884, 1.7884], [5.3652, 0.0, 1.7884], [5.3652, 1.7884, 0.0], [3.5768, 0.0, 3.5768], [3.5768, 1.7884, 5.3652], [5.3652, 0.0, 5.3652], [5.3652, 1.7884, 3.5768], [3.5768, 0.0, 7.1536], [3.5768, 1.7884, 8.942], [5.3652, 0.0, 8.942], [5.3652, 1.7884, 7.1536], [3.5768, 3.5768, 0.0], [3.5768, 5.3652, 1.7884], [5.3652, 3.5768, 1.7884], [5.3652, 5.3652, 0.0], [3.5768, 3.5768, 3.5768], [3.5768, 5.3652, 5.3652], [5.3652, 3.5768, 5.3652], [5.3652, 5.3652, 3.5768], [3.5768, 3.5768, 7.1536], [3.5768, 5.3652, 8.942], [5.3652, 3.5768, 8.942], [5.3652, 5.3652, 7.1536], [3.5768, 7.1536, 0.0], [3.5768, 8.942, 1.7884], [5.3652, 7.1536, 1.7884], [5.3652, 8.942, 0.0], [3.5768, 7.1536, 3.5768], [3.5768, 8.942, 5.3652], [5.3652, 7.1536, 5.3652], [5.3652, 8.942, 3.5768], [3.5768, 7.1536, 7.1536], [3.5768, 8.942, 8.942], [5.3652, 7.1536, 8.942], [5.3652, 8.942, 7.1536], [7.1536, 0.0, 0.0], [7.1536, 1.7884, 1.7884], [8.942, 0.0, 1.7884], [8.942, 1.7884, 0.0], [7.1536, 0.0, 3.5768], [7.1536, 1.7884, 5.3652], [8.942, 0.0, 5.3652], [8.942, 1.7884, 3.5768], [7.1536, 0.0, 7.1536], [7.1536, 1.7884, 8.942], [8.942, 0.0, 8.942], [8.942, 1.7884, 7.1536], [7.1536, 3.5768, 0.0], [7.1536, 5.3652, 1.7884], [8.942, 3.5768, 1.7884], [8.942, 5.3652, 0.0], [7.1536, 3.5768, 3.5768], [7.1536, 5.3652, 5.3652], [8.942, 3.5768, 5.3652], [8.942, 5.3652, 3.5768], [7.1536, 3.5768, 7.1536], [7.1536, 5.3652, 8.942], [8.942, 3.5768, 8.942], [8.942, 5.3652, 7.1536], [7.1536, 7.1536, 0.0], [7.1536, 8.942, 1.7884], [8.942, 7.1536, 1.7884], [8.942, 8.942, 0.0], [7.1536, 7.1536, 3.5768], [7.1536, 8.942, 5.3652], [8.942, 7.1536, 5.3652], [8.942, 8.942, 3.5768], [7.1536, 7.1536, 7.1536], [7.1536, 8.942, 8.942], [8.942, 7.1536, 8.942], [8.942, 8.942, 7.1536]]}, "relaxed_by_dft_angstrom": {"symbols": ["Cu", "Cu", "Cu", "Cu", "Cu", "Cu", "Cu", "Cu", "Cu", "Cu", "Cu", "Cu", "Cu", "Cu", "Cu", "Cu", "Cu", "Cu", "Cu", "Cu", "Cu", "Cu", "Cu", "Cu", "Cu", "Cu", "Cu", "Cu", "Cu", "Cu", "Cu", "Cu", "Cu", "Cu", "Cu", "Cu", "Cu", "Cu", "Cu", "Cu", "Cu", "Cu", "Cu", "Cu", "Cu", "Cu", "Cu", "Cu", "Cu", "Cu", "Cu", "Cu", "Cu", "Cu", "Cu", "Cu", "Cu", "Cu", "Cu", "Cu", "Cu", "Cu", "Cu", "Cu", "Cu", "Cu", "Cu", "Cu", "Cu", "Cu", "Cu", "Cu", "Cu", "Cu", "Cu", "Cu", "Cu", "Cu", "Cu", "Cu", "Cu", "Cu", "Cu", "Cu", "Cu", "Cu", "Cu", "Cu", "Cu", "Cu", "Cu", "Cu", "Cu", "Cu", "Cu", "Cu", "Cu", "Cu", "Cu", "Cu", "Cu", "Cu", "Cu", "Cu", "Cu", "Cu", "Cu", "Cu"], "cell": [[10.7304, 0.0, 0.0], [0.0, 10.7304, 0.0], [0.0, 0.0, 10.7304]], "positions": [[-0.0, -0.0, -0.0], [-0.0, 1.7884, 1.7884], [1.7884, -0.0, 1.7884], [1.7884, 1.7884, -0.0], [-0.0, -0.0, 3.5768], [-0.0, 1.7884, 5.3652], [1.7884, -0.0, 5.3652], [1.7884, 1.7884, 3.5768], [-0.0, -0.0, 7.1536], [-0.0, 1.7884, 8.942], [1.7884, -0.0, 8.942], [1.7884, 1.7884, 7.1536], [-0.0, 3.5768, -0.0], [-0.0, 5.3652, 1.7884], [1.7884, 3.5768, 1.7884], [1.7884, 5.3652, -0.0], [-0.0, 3.5768, 3.5768], [-0.0, 5.3652, 5.3652], [1.7884, 3.5768, 5.3652], [1.7884, 5.3652, 3.5768], [-0.0, 3.5768, 7.1536], [-0.0, 5.3652, 8.942], [1.7884, 3.5768, 8.942], [1.7884, 5.3652, 7.1536], [-0.0, 7.1536, -0.0], [-0.0, 8.942, 1.7884], [1.7884, 7.1536, 1.7884], [1.7884, 8.942, -0.0], [-0.0, 7.1536, 3.5768], [-0.0, 8.942, 5.3652], [1.7884, 7.1536, 5.3652], [1.7884, 8.942, 3.5768], [-0.0, 7.1536, 7.1536], [-0.0, 8.942, 8.942], [1.7884, 7.1536, 8.942], [1.7884, 8.942, 7.1536], [3.5768, -0.0, -0.0], [3.5768, 1.7884, 1.7884], [5.3652, -0.0, 1.7884], [5.3652, 1.7884, -0.0], [3.5768, -0.0, 3.5768], [3.5768, 1.7884, 5.3652], [5.3652, -0.0, 5.3652], [5.3652, 1.7884, 3.5768], [3.5768, -0.0, 7.1536], [3.5768, 1.7884, 8.942], [5.3652, -0.0, 8.942], [5.3652, 1.7884, 7.1536], [3.5768, 3.5768, -0.0], [3.5768, 5.3652, 1.7884], [5.3652, 3.5768, 1.7884], [5.3652, 5.3652, -0.0], [3.5768, 3.5768, 3.5768], [3.5768, 5.3652, 5.3652], [5.3652, 3.5768, 5.3652], [5.3652, 5.3652, 3.5768], [3.5768, 3.5768, 7.1536], [3.5768, 5.3652, 8.942], [5.3652, 3.5768, 8.942], [5.3652, 5.3652, 7.1536], [3.5768, 7.1536, -0.0], [3.5768, 8.942, 1.7884], [5.3652, 7.1536, 1.7884], [5.3652, 8.942, -0.0], [3.5768, 7.1536, 3.5768], [3.5768, 8.942, 5.3652], [5.3652, 7.1536, 5.3652], [5.3652, 8.942, 3.5768], [3.5768, 7.1536, 7.1536], [3.5768, 8.942, 8.942], [5.3652, 7.1536, 8.942], [5.3652, 8.942, 7.1536], [7.1536, -0.0, -0.0], [7.1536, 1.7884, 1.7884], [8.942, -0.0, 1.7884], [8.942, 1.7884, -0.0], [7.1536, -0.0, 3.5768], [7.1536, 1.7884, 5.3652], [8.942, -0.0, 5.3652], [8.942, 1.7884, 3.5768], [7.1536, -0.0, 7.1536], [7.1536, 1.7884, 8.942], [8.942, -0.0, 8.942], [8.942, 1.7884, 7.1536], [7.1536, 3.5768, -0.0], [7.1536, 5.3652, 1.7884], [8.942, 3.5768, 1.7884], [8.942, 5.3652, -0.0], [7.1536, 3.5768, 3.5768], [7.1536, 5.3652, 5.3652], [8.942, 3.5768, 5.3652], [8.942, 5.3652, 3.5768], [7.1536, 3.5768, 7.1536], [7.1536, 5.3652, 8.942], [8.942, 3.5768, 8.942], [8.942, 5.3652, 7.1536], [7.1536, 7.1536, -0.0], [7.1536, 8.942, 1.7884], [8.942, 7.1536, 1.7884], [8.942, 8.942, -0.0], [7.1536, 7.1536, 3.5768], [7.1536, 8.942, 5.3652], [8.942, 7.1536, 5.3652], [8.942, 8.942, 3.5768], [7.1536, 7.1536, 7.1536], [7.1536, 8.942, 8.942], [8.942, 7.1536, 8.942], [8.942, 8.942, 7.1536]]}}, {"cell": "grain with one Te", "site": "in place of one Cu, 12 neighbours at 2.63 Å and the next at 3.61", "energy_from_the_grain_eV": 0.0, "k_mesh": [6, 6, 6], "energy_eV": -716535.5764284158, "stress_GPa": [[-1.7883, 0.0, 0.0], [0.0, -1.7883, -0.0], [0.0, -0.0, -1.7883]], "total_site_moment_bohr_magnetons": 0.0, "start_made_by": "relaxation in the learned potential PET-OMat", "start_angstrom": {"symbols": ["Te", "Cu", "Cu", "Cu", "Cu", "Cu", "Cu", "Cu", "Cu", "Cu", "Cu", "Cu", "Cu", "Cu", "Cu", "Cu", "Cu", "Cu", "Cu", "Cu", "Cu", "Cu", "Cu", "Cu", "Cu", "Cu", "Cu", "Cu", "Cu", "Cu", "Cu", "Cu", "Cu", "Cu", "Cu", "Cu", "Cu", "Cu", "Cu", "Cu", "Cu", "Cu", "Cu", "Cu", "Cu", "Cu", "Cu", "Cu", "Cu", "Cu", "Cu", "Cu", "Cu", "Cu", "Cu", "Cu", "Cu", "Cu", "Cu", "Cu", "Cu", "Cu", "Cu", "Cu", "Cu", "Cu", "Cu", "Cu", "Cu", "Cu", "Cu", "Cu", "Cu", "Cu", "Cu", "Cu", "Cu", "Cu", "Cu", "Cu", "Cu", "Cu", "Cu", "Cu", "Cu", "Cu", "Cu", "Cu", "Cu", "Cu", "Cu", "Cu", "Cu", "Cu", "Cu", "Cu", "Cu", "Cu", "Cu", "Cu", "Cu", "Cu", "Cu", "Cu", "Cu", "Cu", "Cu", "Cu"], "cell": [[10.7304, 0.0, 0.0], [0.0, 10.7304, 0.0], [0.0, 0.0, 10.7304]], "positions": [[0.001141, 0.002503, 0.005775], [0.001141, 1.863922, 1.867194], [1.862561, 0.002503, 1.867194], [1.862561, 1.863922, 0.005775], [0.001141, 0.002503, 3.616882], [0.001141, 1.802476, 5.370975], [1.801114, 0.002503, 5.370975], [1.802272, 1.803633, 3.601684], [0.001141, 0.002503, 7.125068], [0.001141, 1.863922, 8.874756], [1.862561, 0.002503, 8.874756], [1.802272, 1.803633, 7.140266], [0.001141, 3.61361, 0.005775], [0.001141, 5.367703, 1.805747], [1.802272, 3.598412, 1.806905], [1.801114, 5.367703, 0.005775], [0.001141, 3.601061, 3.604333], [0.001141, 5.367703, 5.370975], [1.798187, 3.587517, 5.370975], [1.798187, 5.367703, 3.590789], [0.001141, 3.601061, 7.137618], [0.001141, 5.367703, 8.936203], [1.802272, 3.598412, 8.935045], [1.798187, 5.367703, 7.151161], [0.001141, 7.121796, 0.005775], [0.001141, 8.871484, 1.867194], [1.802272, 7.136995, 1.806905], [1.862561, 8.871484, 0.005775], [0.001141, 7.134346, 3.604333], [0.001141, 8.932931, 5.370975], [1.798187, 7.147889, 5.370975], [1.802272, 8.931773, 3.601684], [0.001141, 7.134346, 7.137618], [0.001141, 8.871484, 8.874756], [1.802272, 7.136995, 8.935045], [1.802272, 8.931773, 7.140266], [3.612248, 0.002503, 0.005775], [3.59705, 1.803633, 1.806905], [5.366341, 0.002503, 1.805747], [5.366341, 1.802476, 0.005775], [3.599699, 0.002503, 3.604333], [3.586155, 1.799549, 5.370975], [5.366341, 0.002503, 5.370975], [5.366341, 1.799549, 3.590789], [3.599699, 0.002503, 7.137618], [3.59705, 1.803633, 8.935045], [5.366341, 0.002503, 8.936203], [5.366341, 1.799549, 7.151161], [3.599699, 3.601061, 0.005775], [3.586155, 5.367703, 1.802821], [5.366341, 3.587517, 1.802821], [5.366341, 5.367703, 0.005775], [3.585458, 3.586819, 3.590091], [3.583953, 5.367703, 5.370975], [5.366341, 3.585315, 5.370975], [5.366341, 5.367703, 3.588587], [3.585458, 3.586819, 7.151859], [3.586155, 5.367703, 8.939129], [5.366341, 3.587517, 8.939129], [5.366341, 5.367703, 7.153364], [3.599699, 7.134346, 0.005775], [3.59705, 8.931773, 1.806905], [5.366341, 7.147889, 1.802821], [5.366341, 8.932931, 0.005775], [3.585458, 7.148587, 3.590091], [3.586155, 8.935857, 5.370975], [5.366341, 7.150092, 5.370975], [5.366341, 8.935857, 3.590789], [3.585458, 7.148587, 7.151859], [3.59705, 8.931773, 8.935045], [5.366341, 7.147889, 8.939129], [5.366341, 8.935857, 7.151161], [7.120435, 0.002503, 0.005775], [7.135633, 1.803633, 1.806905], [8.870122, 0.002503, 1.867194], [8.870122, 1.863922, 0.005775], [7.132984, 0.002503, 3.604333], [7.146528, 1.799549, 5.370975], [8.931569, 0.002503, 5.370975], [8.930411, 1.803633, 3.601684], [7.132984, 0.002503, 7.137618], [7.135633, 1.803633, 8.935045], [8.870122, 0.002503, 8.874756], [8.930411, 1.803633, 7.140266], [7.132984, 3.601061, 0.005775], [7.146528, 5.367703, 1.802821], [8.930411, 3.598412, 1.806905], [8.931569, 5.367703, 0.005775], [7.147225, 3.586819, 3.590091], [7.14873, 5.367703, 5.370975], [8.934496, 3.587517, 5.370975], [8.934496, 5.367703, 3.590789], [7.147225, 3.586819, 7.151859], [7.146528, 5.367703, 8.939129], [8.930411, 3.598412, 8.935045], [8.934496, 5.367703, 7.151161], [7.132984, 7.134346, 0.005775], [7.135633, 8.931773, 1.806905], [8.930411, 7.136995, 1.806905], [8.870122, 8.871484, 0.005775], [7.147225, 7.148587, 3.590091], [7.146528, 8.935857, 5.370975], [8.934496, 7.147889, 5.370975], [8.930411, 8.931773, 3.601684], [7.147225, 7.148587, 7.151859], [7.135633, 8.931773, 8.935045], [8.930411, 7.136995, 8.935045], [8.930411, 8.931773, 7.140266]]}, "relaxed_by_dft_angstrom": {"symbols": ["Te", "Cu", "Cu", "Cu", "Cu", "Cu", "Cu", "Cu", "Cu", "Cu", "Cu", "Cu", "Cu", "Cu", "Cu", "Cu", "Cu", "Cu", "Cu", "Cu", "Cu", "Cu", "Cu", "Cu", "Cu", "Cu", "Cu", "Cu", "Cu", "Cu", "Cu", "Cu", "Cu", "Cu", "Cu", "Cu", "Cu", "Cu", "Cu", "Cu", "Cu", "Cu", "Cu", "Cu", "Cu", "Cu", "Cu", "Cu", "Cu", "Cu", "Cu", "Cu", "Cu", "Cu", "Cu", "Cu", "Cu", "Cu", "Cu", "Cu", "Cu", "Cu", "Cu", "Cu", "Cu", "Cu", "Cu", "Cu", "Cu", "Cu", "Cu", "Cu", "Cu", "Cu", "Cu", "Cu", "Cu", "Cu", "Cu", "Cu", "Cu", "Cu", "Cu", "Cu", "Cu", "Cu", "Cu", "Cu", "Cu", "Cu", "Cu", "Cu", "Cu", "Cu", "Cu", "Cu", "Cu", "Cu", "Cu", "Cu", "Cu", "Cu", "Cu", "Cu", "Cu", "Cu", "Cu", "Cu"], "cell": [[10.7304, 0.0, 0.0], [0.0, 10.7304, 0.0], [0.0, 0.0, 10.7304]], "positions": [[0.001141, 0.002503, 0.005775], [0.001141, 1.863922, 1.867194], [1.86256, 0.002503, 1.867194], [1.86256, 1.863922, 0.005775], [0.001141, 0.002503, 3.616882], [0.001141, 1.802475, 5.370975], [1.801114, 0.002503, 5.370975], [1.802272, 1.803633, 3.601684], [0.001141, 0.002503, 7.125068], [0.001141, 1.863922, 8.874756], [1.86256, 0.002503, 8.874756], [1.802272, 1.803633, 7.140266], [0.001141, 3.61361, 0.005775], [0.001141, 5.367703, 1.805747], [1.802272, 3.598412, 1.806905], [1.801114, 5.367703, 0.005775], [0.001141, 3.601061, 3.604333], [0.001141, 5.367703, 5.370975], [1.798187, 3.587517, 5.370975], [1.798187, 5.367703, 3.590789], [0.001141, 3.601061, 7.137618], [0.001141, 5.367703, 8.936203], [1.802272, 3.598412, 8.935045], [1.798187, 5.367703, 7.151161], [0.001141, 7.121796, 0.005775], [0.001141, 8.871484, 1.867194], [1.802272, 7.136994, 1.806905], [1.86256, 8.871484, 0.005775], [0.001141, 7.134346, 3.604333], [0.001141, 8.932931, 5.370975], [1.798187, 7.147889, 5.370975], [1.802272, 8.931773, 3.601684], [0.001141, 7.134346, 7.137618], [0.001141, 8.871484, 8.874756], [1.802272, 7.136994, 8.935045], [1.802272, 8.931773, 7.140266], [3.612248, 0.002503, 0.005775], [3.59705, 1.803633, 1.806905], [5.366341, 0.002503, 1.805747], [5.366341, 1.802475, 0.005775], [3.599699, 0.002503, 3.604333], [3.586155, 1.799549, 5.370975], [5.366341, 0.002503, 5.370975], [5.366341, 1.799549, 3.590789], [3.599699, 0.002503, 7.137618], [3.59705, 1.803633, 8.935045], [5.366341, 0.002503, 8.936203], [5.366341, 1.799549, 7.151161], [3.599699, 3.601061, 0.005775], [3.586155, 5.367703, 1.802821], [5.366341, 3.587517, 1.802821], [5.366341, 5.367703, 0.005775], [3.585458, 3.586819, 3.590091], [3.583953, 5.367703, 5.370975], [5.366341, 3.585315, 5.370975], [5.366341, 5.367703, 3.588587], [3.585458, 3.586819, 7.151859], [3.586155, 5.367703, 8.939129], [5.366341, 3.587517, 8.939129], [5.366341, 5.367703, 7.153364], [3.599699, 7.134346, 0.005775], [3.59705, 8.931773, 1.806905], [5.366341, 7.147889, 1.802821], [5.366341, 8.932931, 0.005775], [3.585458, 7.148587, 3.590091], [3.586155, 8.935857, 5.370975], [5.366341, 7.150092, 5.370975], [5.366341, 8.935857, 3.590789], [3.585458, 7.148587, 7.151859], [3.59705, 8.931773, 8.935045], [5.366341, 7.147889, 8.939129], [5.366341, 8.935857, 7.151161], [7.120434, 0.002503, 0.005775], [7.135633, 1.803633, 1.806905], [8.870122, 0.002503, 1.867194], [8.870122, 1.863922, 0.005775], [7.132984, 0.002503, 3.604333], [7.146527, 1.799549, 5.370975], [8.931569, 0.002503, 5.370975], [8.930411, 1.803633, 3.601684], [7.132984, 0.002503, 7.137618], [7.135633, 1.803633, 8.935045], [8.870122, 0.002503, 8.874756], [8.930411, 1.803633, 7.140266], [7.132984, 3.601061, 0.005775], [7.146527, 5.367703, 1.802821], [8.930411, 3.598412, 1.806905], [8.931569, 5.367703, 0.005775], [7.147225, 3.586819, 3.590091], [7.14873, 5.367703, 5.370975], [8.934496, 3.587517, 5.370975], [8.934496, 5.367703, 3.590789], [7.147225, 3.586819, 7.151859], [7.146527, 5.367703, 8.939129], [8.930411, 3.598412, 8.935045], [8.934496, 5.367703, 7.151161], [7.132984, 7.134346, 0.005775], [7.135633, 8.931773, 1.806905], [8.930411, 7.136994, 1.806905], [8.870122, 8.871484, 0.005775], [7.147225, 7.148587, 3.590091], [7.146527, 8.935857, 5.370975], [8.934496, 7.147889, 5.370975], [8.930411, 8.931773, 3.601684], [7.147225, 7.148587, 7.151859], [7.135633, 8.931773, 8.935045], [8.930411, 7.136994, 8.935045], [8.930411, 8.931773, 7.140266]]}}, {"cell": "close-packed stack, pure, with no fault", "dft_version": "0.2.0", "k_mesh": [17, 17, 6], "energy_eV": -159149.63501118048, "stress_GPa": [[0.0188, -0.0, 0.0], [-0.0, 0.0188, -0.0], [0.0, -0.0, -0.026]], "total_site_moment_bohr_magnetons": 0.0, "start_made_by": "the ideal lattice", "start_angstrom": {"symbols": ["Cu", "Cu", "Cu", "Cu", "Cu", "Cu", "Cu", "Cu", "Cu", "Cu", "Cu", "Cu", "Cu", "Cu", "Cu", "Cu", "Cu", "Cu", "Cu", "Cu", "Cu", "Cu", "Cu", "Cu"], "cell": [[5.058642, -0.0, 0.0], [2.529321, 4.380912, 0.0], [0.0, -0.0, 12.391091]], "positions": [[0.0, 0.0, 0.0], [1.26466, 2.190456, 0.0], [2.529321, -0.0, 0.0], [3.793981, 2.190456, 0.0], [1.26466, 0.730152, 2.065182], [2.529321, 2.920608, 2.065182], [3.793981, 0.730152, 2.065182], [5.058642, 2.920608, 2.065182], [2.529321, 1.460304, 4.130364], [3.793981, 3.65076, 4.130364], [5.058642, 1.460304, 4.130364], [6.323302, 3.65076, 4.130364], [3.793981, 2.190456, 6.195546], [2.529321, -0.0, 6.195546], [1.26466, 2.190456, 6.195546], [0.0, -0.0, 6.195546], [5.058642, 2.920608, 8.260728], [3.793981, 0.730152, 8.260728], [2.529321, 2.920608, 8.260728], [1.26466, 0.730152, 8.260728], [6.323302, 3.65076, 10.32591], [5.058642, 1.460304, 10.32591], [3.793981, 3.65076, 10.32591], [2.529321, 1.460304, 10.32591]]}, "relaxed_by_dft_angstrom": {"symbols": ["Cu", "Cu", "Cu", "Cu", "Cu", "Cu", "Cu", "Cu", "Cu", "Cu", "Cu", "Cu", "Cu", "Cu", "Cu", "Cu", "Cu", "Cu", "Cu", "Cu", "Cu", "Cu", "Cu", "Cu"], "cell": [[5.058642, 0.0, 0.0], [2.529321, 4.380912, 0.0], [0.0, 0.0, 12.391091]], "positions": [[-0.0, -0.0, 0.0], [1.26466, 2.190456, 0.0], [2.529321, -0.0, 0.0], [3.793981, 2.190456, 0.0], [1.26466, 0.730152, 2.065182], [2.529321, 2.920608, 2.065182], [3.793981, 0.730152, 2.065182], [5.058642, 2.920608, 2.065182], [2.529321, 1.460304, 4.130364], [3.793981, 3.65076, 4.130364], [5.058642, 1.460304, 4.130364], [6.323302, 3.65076, 4.130364], [3.793981, 2.190456, 6.195546], [2.529321, -0.0, 6.195546], [1.26466, 2.190456, 6.195546], [-0.0, -0.0, 6.195546], [5.058642, 2.920608, 8.260728], [3.793981, 0.730152, 8.260728], [2.529321, 2.920608, 8.260728], [1.26466, 0.730152, 8.260728], [6.323302, 3.65076, 10.32591], [5.058642, 1.460304, 10.32591], [3.793981, 3.65076, 10.32591], [2.529321, 1.460304, 10.32591]]}}, {"cell": "close-packed stack, pure, with a fault", "dft_version": "0.2.0", "k_mesh": [17, 17, 6], "energy_eV": -159149.56436518327, "stress_GPa": [[0.0863, -0.001, 0.0045], [-0.001, 0.0851, -0.0026], [0.0045, -0.0026, -0.3107]], "total_site_moment_bohr_magnetons": 0.0, "start_made_by": "the ideal lattice", "start_angstrom": {"symbols": ["Cu", "Cu", "Cu", "Cu", "Cu", "Cu", "Cu", "Cu", "Cu", "Cu", "Cu", "Cu", "Cu", "Cu", "Cu", "Cu", "Cu", "Cu", "Cu", "Cu", "Cu", "Cu", "Cu", "Cu"], "cell": [[5.058642, -0.0, 0.0], [2.529321, 4.380912, 0.0], [-1.26466, 0.730152, 12.391091]], "positions": [[0.0, 0.0, 0.0], [1.26466, 2.190456, 0.0], [2.529321, -0.0, 0.0], [3.793981, 2.190456, 0.0], [1.26466, 0.730152, 2.065182], [2.529321, 2.920608, 2.065182], [3.793981, 0.730152, 2.065182], [5.058642, 2.920608, 2.065182], [2.529321, 1.460304, 4.130364], [3.793981, 3.65076, 4.130364], [5.058642, 1.460304, 4.130364], [6.323302, 3.65076, 4.130364], [3.793981, 2.190456, 6.195546], [5.058642, 4.380912, 6.195546], [1.26466, 2.190456, 6.195546], [2.529321, 4.380912, 6.195546], [5.058642, 2.920608, 8.260728], [3.793981, 0.730152, 8.260728], [2.529321, 2.920608, 8.260728], [1.26466, 0.730152, 8.260728], [1.26466, 3.65076, 10.32591], [0.0, 1.460304, 10.32591], [3.793981, 3.65076, 10.32591], [2.529321, 1.460304, 10.32591]]}, "relaxed_by_dft_angstrom": {"symbols": ["Cu", "Cu", "Cu", "Cu", "Cu", "Cu", "Cu", "Cu", "Cu", "Cu", "Cu", "Cu", "Cu", "Cu", "Cu", "Cu", "Cu", "Cu", "Cu", "Cu", "Cu", "Cu", "Cu", "Cu"], "cell": [[5.058642, 0.0, 0.0], [2.529321, 4.380912, 0.0], [-1.26466, 0.730152, 12.391091]], "positions": [[2.9e-05, -1.7e-05, 0.003569], [1.264689, 2.190439, 0.003569], [2.52935, -1.7e-05, 0.003569], [3.79401, 2.190439, 0.003569], [1.264682, 0.730139, 2.069665], [2.529342, 2.920595, 2.069665], [3.794003, 0.730139, 2.069665], [5.058663, 2.920595, 2.069665], [2.52933, 1.460299, 4.131481], [3.793991, 3.650755, 4.131481], [5.058651, 1.460299, 4.131481], [6.323312, 3.650755, 4.131481], [3.793972, 2.190461, 6.194429], [5.058632, 4.380917, 6.194429], [1.264651, 2.190461, 6.194429], [2.529311, 4.380917, 6.194429], [5.05862, 2.920621, 8.256245], [3.79396, 0.730165, 8.256245], [2.529299, 2.920621, 8.256245], [1.264639, 0.730165, 8.256245], [1.264631, 3.650777, 10.322341], [-2.9e-05, 1.460321, 10.322341], [3.793952, 3.650777, 10.322341], [2.529292, 1.460321, 10.322341]]}}, {"cell": "close-packed stack, one Te, with no fault", "k_mesh": [17, 17, 6], "energy_eV": -159511.7343878957, "stress_GPa": [[-0.0318, 0.0, -0.0], [0.0, -0.0318, -0.0], [-0.0, -0.0, 0.0143]], "total_site_moment_bohr_magnetons": 0.0, "start_made_by": "the ideal lattice", "start_angstrom": {"symbols": ["Te", "Cu", "Cu", "Cu", "Cu", "Cu", "Cu", "Cu", "Cu", "Cu", "Cu", "Cu", "Cu", "Cu", "Cu", "Cu", "Cu", "Cu", "Cu", "Cu", "Cu", "Cu", "Cu", "Cu"], "cell": [[5.139252, 0.0, -0.0], [2.569626, 4.450723, -0.0], [0.0, 0.0, 12.588545]], "positions": [[0.0, 0.0, 0.0], [1.284813, 2.225361, -0.0], [2.569626, 0.0, -0.0], [3.854439, 2.225361, -0.0], [1.284813, 0.741787, 2.098091], [2.569626, 2.967149, 2.098091], [3.854439, 0.741787, 2.098091], [5.139252, 2.967149, 2.098091], [2.569626, 1.483574, 4.196182], [3.854439, 3.708936, 4.196182], [5.139252, 1.483574, 4.196182], [6.424065, 3.708936, 4.196182], [3.854439, 2.225361, 6.294273], [2.569626, 0.0, 6.294273], [1.284813, 2.225361, 6.294273], [0.0, 0.0, 6.294273], [5.139252, 2.967149, 8.392364], [3.854439, 0.741787, 8.392364], [2.569626, 2.967149, 8.392364], [1.284813, 0.741787, 8.392364], [6.424065, 3.708936, 10.490454], [5.139252, 1.483574, 10.490454], [3.854439, 3.708936, 10.490454], [2.569626, 1.483574, 10.490454]]}, "relaxed_by_dft_angstrom": {"symbols": ["Te", "Cu", "Cu", "Cu", "Cu", "Cu", "Cu", "Cu", "Cu", "Cu", "Cu", "Cu", "Cu", "Cu", "Cu", "Cu", "Cu", "Cu", "Cu", "Cu", "Cu", "Cu", "Cu", "Cu"], "cell": [[5.139252, 0.0, 0.0], [2.569626, 4.450723, 0.0], [0.0, 0.0, 12.588545]], "positions": [[-0.0, -0.0, 0.0], [1.284813, 2.225361, 0.0], [2.569626, -0.0, 0.0], [3.854439, 2.225361, 0.0], [1.316591, 0.760134, 2.227629], [2.569626, 2.930454, 2.227629], [3.822661, 0.760134, 2.227629], [5.139252, 2.967149, 2.177455], [2.569626, 1.483574, 4.269182], [3.85679, 3.707579, 4.245268], [5.139252, 1.486289, 4.245268], [6.421714, 3.707579, 4.245268], [3.854439, 2.225361, 6.294273], [2.569626, -0.0, 6.294273], [1.284813, 2.225361, 6.294273], [-0.0, -0.0, 6.294273], [5.139252, 2.967149, 8.319363], [3.852088, 0.743144, 8.343277], [2.569626, 2.964434, 8.343277], [1.287164, 0.743144, 8.343277], [6.392287, 3.690589, 10.360916], [5.139252, 1.520269, 10.360916], [3.886217, 3.690589, 10.360916], [2.569626, 1.483574, 10.41109]]}}, {"cell": "close-packed stack, one Te in layer 1 from a fault", "k_mesh": [17, 17, 6], "energy_eV": -159511.77387600916, "stress_GPa": [[0.0504, -0.004, -0.0408], [-0.004, 0.0458, 0.0235], [-0.0408, 0.0235, 0.1217]], "total_site_moment_bohr_magnetons": 0.0, "start_made_by": "the ideal lattice", "start_angstrom": {"symbols": ["Te", "Cu", "Cu", "Cu", "Cu", "Cu", "Cu", "Cu", "Cu", "Cu", "Cu", "Cu", "Cu", "Cu", "Cu", "Cu", "Cu", "Cu", "Cu", "Cu", "Cu", "Cu", "Cu", "Cu"], "cell": [[5.139252, 0.0, -0.0], [2.569626, 4.450723, -0.0], [-1.284813, 0.741787, 12.588545]], "positions": [[0.0, 0.0, 0.0], [1.284813, 2.225361, -0.0], [2.569626, 0.0, -0.0], [3.854439, 2.225361, -0.0], [1.284813, 0.741787, 2.098091], [2.569626, 2.967149, 2.098091], [3.854439, 0.741787, 2.098091], [5.139252, 2.967149, 2.098091], [2.569626, 1.483574, 4.196182], [3.854439, 3.708936, 4.196182], [5.139252, 1.483574, 4.196182], [6.424065, 3.708936, 4.196182], [3.854439, 2.225361, 6.294273], [5.139252, 4.450723, 6.294273], [1.284813, 2.225361, 6.294273], [2.569626, 4.450723, 6.294273], [5.139252, 2.967149, 8.392364], [3.854439, 0.741787, 8.392364], [2.569626, 2.967149, 8.392364], [1.284813, 0.741787, 8.392364], [1.284813, 3.708936, 10.490454], [-0.0, 1.483574, 10.490454], [3.854439, 3.708936, 10.490454], [2.569626, 1.483574, 10.490454]]}, "relaxed_by_dft_angstrom": {"symbols": ["Te", "Cu", "Cu", "Cu", "Cu", "Cu", "Cu", "Cu", "Cu", "Cu", "Cu", "Cu", "Cu", "Cu", "Cu", "Cu", "Cu", "Cu", "Cu", "Cu", "Cu", "Cu", "Cu", "Cu"], "cell": [[5.139252, 0.0, 0.0], [2.569626, 4.450723, 0.0], [-1.284813, 0.741787, 12.588545]], "positions": [[-2e-06, 1e-06, -0.000973], [1.285778, 2.224804, 0.000802], [2.569448, 0.002362, 0.001449], [3.852304, 2.224335, 0.001449], [1.31689, 0.761083, 2.229707], [2.568953, 2.929721, 2.229707], [3.822542, 0.760203, 2.231782], [5.139265, 2.967141, 2.161722], [2.568583, 1.484177, 4.271892], [3.858419, 3.706638, 4.240145], [5.139752, 1.488593, 4.243623], [6.419969, 3.705994, 4.243623], [3.856543, 2.226519, 6.294596], [5.139302, 4.448322, 6.294596], [1.282818, 2.226513, 6.299246], [2.570176, 4.450405, 6.2901], [5.13072, 2.972074, 8.338861], [3.854603, 0.741692, 8.341125], [2.578231, 2.971619, 8.336436], [1.285244, 0.732099, 8.336436], [1.285621, 3.67431, 10.359034], [0.030391, 1.500187, 10.359034], [3.854282, 3.709026, 10.421405], [2.539696, 1.500854, 10.359663]]}}, {"cell": "close-packed stack, one Te in layer 2 from a fault", "k_mesh": [17, 17, 6], "energy_eV": -159511.7045038532, "stress_GPa": [[0.0807, -0.0028, -0.0289], [-0.0028, 0.0774, 0.0167], [-0.0289, 0.0167, -0.0757]], "total_site_moment_bohr_magnetons": 0.0, "start_made_by": "the ideal lattice", "start_angstrom": {"symbols": ["Cu", "Cu", "Cu", "Cu", "Te", "Cu", "Cu", "Cu", "Cu", "Cu", "Cu", "Cu", "Cu", "Cu", "Cu", "Cu", "Cu", "Cu", "Cu", "Cu", "Cu", "Cu", "Cu", "Cu"], "cell": [[5.139252, 0.0, -0.0], [2.569626, 4.450723, -0.0], [-1.284813, 0.741787, 12.588545]], "positions": [[0.0, 0.0, 0.0], [1.284813, 2.225361, -0.0], [2.569626, 0.0, -0.0], [3.854439, 2.225361, -0.0], [1.284813, 0.741787, 2.098091], [2.569626, 2.967149, 2.098091], [3.854439, 0.741787, 2.098091], [5.139252, 2.967149, 2.098091], [2.569626, 1.483574, 4.196182], [3.854439, 3.708936, 4.196182], [5.139252, 1.483574, 4.196182], [6.424065, 3.708936, 4.196182], [3.854439, 2.225361, 6.294273], [5.139252, 4.450723, 6.294273], [1.284813, 2.225361, 6.294273], [2.569626, 4.450723, 6.294273], [5.139252, 2.967149, 8.392364], [3.854439, 0.741787, 8.392364], [2.569626, 2.967149, 8.392364], [1.284813, 0.741787, 8.392364], [1.284813, 3.708936, 10.490454], [-0.0, 1.483574, 10.490454], [3.854439, 3.708936, 10.490454], [2.569626, 1.483574, 10.490454]]}, "relaxed_by_dft_angstrom": {"symbols": ["Cu", "Cu", "Cu", "Cu", "Te", "Cu", "Cu", "Cu", "Cu", "Cu", "Cu", "Cu", "Cu", "Cu", "Cu", "Cu", "Cu", "Cu", "Cu", "Cu", "Cu", "Cu", "Cu", "Cu"], "cell": [[5.139252, 0.0, 0.0], [2.569626, 4.450723, 0.0], [-1.284813, 0.741787, 12.588545]], "positions": [[-0.031748, -0.0173, -0.123387], [1.283921, 2.261506, -0.123387], [2.600736, -0.017961, -0.124699], [3.854673, 2.225226, -0.082563], [1.284882, 0.741747, 2.096816], [2.570075, 2.966889, 2.100121], [3.854491, 0.741954, 2.100227], [5.139134, 2.96702, 2.100227], [2.60239, 1.501864, 4.323704], [3.854982, 3.671417, 4.323704], [5.107159, 1.502103, 4.323737], [6.424333, 3.708781, 4.274859], [3.854486, 2.225334, 6.368242], [5.141435, 4.449463, 6.340578], [1.284773, 2.227263, 6.341301], [2.56796, 4.449807, 6.341301], [5.141659, 2.968282, 8.391944], [3.854661, 0.739136, 8.391944], [2.567177, 2.968563, 8.387475], [1.284662, 0.741874, 8.390448], [1.290955, 3.70539, 10.43534], [-0.000967, 1.484132, 10.443663], [3.847637, 3.704502, 10.431932], [2.570064, 1.491682, 10.431932]]}}, {"cell": "close-packed stack, one Te in layer 3 from a fault", "k_mesh": [17, 17, 6], "energy_eV": -159511.65156491476, "stress_GPa": [[0.039, -0.0058, -0.0283], [-0.0058, 0.0323, 0.0164], [-0.0283, 0.0164, -0.2289]], "total_site_moment_bohr_magnetons": 0.0, "start_made_by": "the ideal lattice", "start_angstrom": {"symbols": ["Cu", "Cu", "Cu", "Cu", "Cu", "Cu", "Cu", "Cu", "Te", "Cu", "Cu", "Cu", "Cu", "Cu", "Cu", "Cu", "Cu", "Cu", "Cu", "Cu", "Cu", "Cu", "Cu", "Cu"], "cell": [[5.139252, 0.0, -0.0], [2.569626, 4.450723, -0.0], [-1.284813, 0.741787, 12.588545]], "positions": [[0.0, 0.0, 0.0], [1.284813, 2.225361, -0.0], [2.569626, 0.0, -0.0], [3.854439, 2.225361, -0.0], [1.284813, 0.741787, 2.098091], [2.569626, 2.967149, 2.098091], [3.854439, 0.741787, 2.098091], [5.139252, 2.967149, 2.098091], [2.569626, 1.483574, 4.196182], [3.854439, 3.708936, 4.196182], [5.139252, 1.483574, 4.196182], [6.424065, 3.708936, 4.196182], [3.854439, 2.225361, 6.294273], [5.139252, 4.450723, 6.294273], [1.284813, 2.225361, 6.294273], [2.569626, 4.450723, 6.294273], [5.139252, 2.967149, 8.392364], [3.854439, 0.741787, 8.392364], [2.569626, 2.967149, 8.392364], [1.284813, 0.741787, 8.392364], [1.284813, 3.708936, 10.490454], [-0.0, 1.483574, 10.490454], [3.854439, 3.708936, 10.490454], [2.569626, 1.483574, 10.490454]]}, "relaxed_by_dft_angstrom": {"symbols": ["Cu", "Cu", "Cu", "Cu", "Cu", "Cu", "Cu", "Cu", "Te", "Cu", "Cu", "Cu", "Cu", "Cu", "Cu", "Cu", "Cu", "Cu", "Cu", "Cu", "Cu", "Cu", "Cu", "Cu"], "cell": [[5.139252, 0.0, 0.0], [2.569626, 4.450723, 0.0], [-1.284813, 0.741787, 12.588545]], "positions": [[0.000728, -0.00042, -0.07224], [1.283585, 2.226071, -0.044241], [2.569232, -0.00181, -0.043932], [3.85581, 2.226608, -0.043932], [1.251661, 0.723112, 1.973544], [2.569223, 3.005196, 1.973544], [3.887384, 0.722766, 1.973266], [5.139267, 2.96714, 2.024181], [2.569366, 1.483724, 4.19691], [3.854139, 3.709109, 4.196631], [5.139033, 1.483889, 4.197123], [6.423683, 3.708968, 4.197123], [3.887126, 2.244365, 6.42178], [5.139137, 4.412913, 6.42178], [1.252277, 2.244146, 6.423899], [2.569633, 4.450719, 6.371542], [5.1378, 2.967987, 8.462133], [3.856506, 0.740594, 8.433366], [2.570825, 2.969998, 8.437472], [1.282945, 0.739324, 8.437472], [1.287505, 3.709505, 10.483836], [0.000853, 1.480958, 10.483836], [3.852555, 3.710024, 10.494963], [2.569255, 1.483789, 10.485405]]}}], "run_times": ["r²SCAN equation of state in the DFT code (1 atoms): 16 s on 16 vCPUs (Intel Xeon).", "vibrations with the learned potential PET-OMat (108 atoms): 66 s on 16 vCPUs (Intel Xeon).", "search for sites, and vibrations, with the learned potential PET-OMat (108 atoms): 175 s on 16 vCPUs (AMD EPYC).", "r²SCAN relaxation, 4 runs (24 to 108 atoms): 39 to 236 s each on 16 vCPUs (AMD EPYC, Intel Xeon).", "r²SCAN relaxation, 4 runs (24 atoms): 69 to 566 s each on 60 vCPUs (AMD EPYC).", "search for states of lower symmetry with the learned potential PET-OMat (24 atoms): 38 s on 16 vCPUs (AMD EPYC)."]}